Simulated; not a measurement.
{"formula": "KSnBi", "space_group": "P6_3mc", "property": "Mössbauer parameters", "of": {"nucleus": "119Sn"}, "method": {"name": "r²SCAN+rVV10", "program": "dft", "known_error": "In our tests its isomer shifts missed 27 measured ones by 0.12 mm/s on average, and its splittings were typically a quarter off, and too large for tin(II)."}, "notes": ["The parameters are for atoms at rest. Velocities are for the γ ray of 23.87 keV. The splitting has the sign of eQVzz, for the excited level's tabulated quadrupole moment Q of −132 mb (Stone, IAEA, INDC(NDS)-0833, 2021).", "The isomer shift is against CaSnO₃ or SnO₂, from the density at the nucleus by a straight line that is fitted to the measured shifts of 27 sites. How well it ranks similar crystals hasn't been tested.", "Spin–orbit coupling is left out, which can move the gradients at and beside Sn and Bi. In our tests it moved some heavy elements' by next to nothing, and Bi's in Bi₂Se₃ by over half.", "The remaining notes are on the crystal's structure and ground state.", "Without spin–orbit coupling, the gap in r²SCAN+rVV10 of a compound of Pb, Bi or Po can be far wider than the real one, as it is in PbTe and Bi₂Te₃.", "With spin–orbit coupling a gap in r²SCAN+rVV10 is usually too narrow, so it needn't be nearer the real one than the gap without."], "structure": {"cell": {"a": 4.489, "c": 12.977}, "sites": [["K", "2b", "1/3", "2/3", 0], ["Sn", "2a", 0, 0, 0.1946], ["Bi", "2b", "1/3", "2/3", 0.3083]], "relaxed_in": "r²SCAN+rVV10", "starting_structure": "a calculated one from the Alexandria database"}, "values": {"sites": {"Sn": {"isomer_shift_mm_per_s": 2.45, "quadrupole_splitting_mm_per_s": 1.08, "Vzz_1e21_V_per_m2": -13.0, "asymmetry": 0, "Vzz_axis": "along c"}}}, "ground_state": {"method": "r²SCAN+rVV10", "program": "dft", "energy_above_hull_meV_per_atom": 0, "magnetic_order": "none"}, "notes_on_the_results": {"notes": ["By Löwdin's projections, Sn's valence shell holds 1.65 s and 2.63 p electrons, of which the p orbital along the axis of Vzz holds 1.08 electrons, and the two across it 0.78 each on average. These counts move charge from anions to cations, so they compare only between sites with like neighbours, and to about 0.03 electron. In our tests such counts followed large changes of a gradient, but not always those of about 10%. In a few test crystals an s electron was worth about +3.6 mm/s of shift, and a p electron −0.4."]}, "run_times": {"this_property": ["r²SCAN+rVV10 single point with electric field gradients (6 atoms, 243 k-points): 15 s on 4 vCPUs (Intel Xeon).", "r²SCAN+rVV10 single point (6 atoms, 243 k-points): 15 s on 4 vCPUs (AMD EPYC).", "Together these used 2.0 vCPU-minutes."]}}